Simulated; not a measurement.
{"formula": "Ca4PNBr2", "space_group": "P2/m", "property": "relaxed structure and formation energy", "method": {"name": "r²SCAN", "program": "dft", "known_error": "On compounds other than oxides and halides in our tests, it missed measured formation enthalpies by 0.06 eV per atom and volumes by 1.6% on average. Its competing phases and elements may have used any of our builds. Put on one zero, their energies agreed within 0.13 meV per atom in nine of ten, but about one magnetic run in fifty ended in another state."}, "notes": ["A learned potential took the relaxation's first steps, and DFT finished it. No distortion of lower symmetry was looked for, except any that an order of spins or orbitals brings, so the crystal may be unstable against one.", "The hull is built from a list of measured and predicted phases of these elements, in the same method. Most of those were relaxed by a learned potential and then loosely by DFT, which in a few left the potential's cell as it was.", "A label such as Ca1 counts that element's sites, in the structure's order.", "Our list of phases has no other structure of this formula, so none was compared.", "The gap in r²SCAN is typically 20 to 30% too narrow, by our tests."], "values": {"formation_energy_eV_per_atom": -1.66, "energy_above_hull_meV_per_atom": 63, "cohesive_energy_eV_per_atom": 4.06, "band_gap_eV": 1.7, "gap_is_direct": true, "least_direct_gap_eV": 1.7, "density_g_per_cm3": 3.19, "volume_Å3_per_atom": 23.75, "magnetic_order": "none", "dimensions_of_bonding": 3, "is_polar": false, "nearest_neighbours_Å": {"Ca–N": 2.47, "Ca–P": 2.74, "Ca–Br": 3.07}, "neighbours": {"Ca1": "2 N at 2.58 Å, 1 P at 2.76 Å and 3 Br (1 at 3.08 and 2 at 3.20 Å) [CaN₂PBr₃ octahedron, angles 77 to 100°]", "Ca2": "1 N at 2.47 Å, 2 P at 2.74 Å and 3 Br (2 at 3.07 and 1 at 3.33 Å) [CaNP₂Br₃ octahedron, angles 77 to 99°]", "P": "6 Ca (4 at 2.74 and 2 at 2.76 Å)", "N": "6 Ca (2 at 2.47 and 4 at 2.58 Å)", "Br1": "6 Ca (4 at 3.20 and 2 at 3.33 Å)", "Br2": "6 Ca (4 at 3.07 and 2 at 3.08 Å)"}, "shortest_distances_of_other_pairs_Å": {"Ca–Ca": 3.31}, "lowest_mixture_of_other_formulas": [{"formula": "Ca2NBr", "space_group": "R-3m", "share_of_atoms": 0.5, "formation_energy_eV_per_atom": -1.641, "structure_is_from": "the Materials Project"}, {"formula": "Ca2PBr", "space_group": "R-3m", "share_of_atoms": 0.5, "formation_energy_eV_per_atom": -1.804, "structure_is_by_analogy": true}], "energy_above_that_mixture_meV_per_atom": 63}, "structure": {"cell": {"a": 6.896, "b": 3.961, "c": 7.34, "beta": 108.62}, "sites": [["Ca", "2m", 0.2888, 0, 0.8121], ["Ca", "2n", 0.2622, 0.5, 0.1894], ["P", "1a", 0, 0, 0], ["N", "1e", 0.5, 0.5, 0], ["Br", "1f", 0, 0.5, 0.5], ["Br", "1g", 0.5, 0, 0.5]], "relaxed_in": "r²SCAN", "before_relaxation": {"source": "a calculated one from the Alexandria database", "space_group": "P2/m", "cell": {"a": 6.93, "b": 3.98, "c": 7.412, "beta": 108.55}, "sites": [["Ca", "2m", 0.2886, 0, 0.8131], ["Ca", "2n", 0.2615, 0.5, 0.1883], ["P", "1a", 0, 0, 0], ["N", "1e", 0.5, 0.5, 0], ["Br", "1f", 0, 0.5, 0.5], ["Br", "1g", 0.5, 0, 0.5]]}}, "notes_on_the_results": {"notes": ["Through its 1 P, 2 N and 3 Br, Ca1 shares edges with 12 Ca, and corners with 6 Ca (Ca–N/P/Br–Ca 180°). Through its 2 P, 1 N and 3 Br, Ca2 shares edges with 12 Ca, and corners with 6 Ca (Ca–N/P/Br–Ca 180°).", "The formation energy is relative to fcc Ca, black P (measured enthalpies usually start from red P or else from white P, which lies higher), N₂ molecules and solid Br₂.", "No moments survive from a start with parallel spins.", "The band gap is direct, at Γ."]}, "run_times": {"relaxation_and_ground_state": ["The learned potential PET-MAD, first guess at the structure, which DFT may not use (8 atoms): 15 s on 4 vCPUs (AMD EPYC).", "r²SCAN single point, 2 runs (8 atoms): 11 s (200 k-points) and 14 s (54 k-points, spin-polarised) on 4 vCPUs (Intel Xeon).", "r²SCAN relaxation (8 atoms, 54 k-points, 5 steps): 10 s on 4 vCPUs (Intel Xeon).", "r²SCAN single point with band energies, 2 runs (8 atoms, 48 k-points): 8 s (bands at 24 k-points) and 11 s (bands at 120 k-points) on 4 vCPUs (Intel Xeon).", "Together these used 4.6 vCPU-minutes."]}}